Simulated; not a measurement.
{"reaction": "BiF2 → BiF + F", "what": "Loss of F from bismuth difluoride as a radical, in the gas", "about": "Each species is calculated as one uncharged molecule in vacuum, in its lowest form found, whatever its form in a real solid, liquid or vapour. Molecules are chosen to fill series, and some have never been made.", "series": ["Loss of F from MF2 as a radical, in the gas", "Loss of X from BiX2 as a radical, in the gas", "Loss of F from BiFₙ as a radical, in the gas"], "method": {"program": "The DFT code, in Gaussian basis sets, with all electrons and scalar relativity (X2C).", "structures": "Shapes, conformers and spins were searched with the learned potential OrbMol-v2. The lowest few of each spin were then relaxed in PBE0-D3(BJ), which also gave the harmonic vibrations. That used x2c-TZVPPall on C and H, and the energies' basis on other atoms.", "energies": "Single points on those structures, each with a search for lower electronic states, in x2c-TZVPPall (quadruple zeta from K on) with added diffuse functions, and with no counterpoise correction. Open shells are unrestricted, and so is a singlet where that lowers it. Each species has the spin that is lowest in ωB97M-V, which is the main method. ωB97M(2) is a double hybrid.", "CCSD(T)": "On restricted Hartree–Fock orbitals, in x2c-TZVPPall, plus MP2's change on going to x2c-QZVPPall with added diffuse functions. Hf to Hg instead have cc-pwCVTZ-PP and cc-pwCVQZ-PP, with core potentials. The valence is correlated, with any shells just under it, and the rest is frozen. It isn't extrapolated to a complete basis.", "thermal_terms": "An ideal gas at 1 bar, of rigid rotors with PBE0-D3(BJ)'s unscaled harmonic vibrations. The entropy of modes under about 100 cm⁻¹ is damped by Grimme's formula. Only one conformer counts, so entropies and free energies of floppy molecules are rough. All the methods share these terms, and the spin–orbit shift.", "charges_and_bond_orders": "Intrinsic charges and spin populations come from the DFT code's own form of intrinsic atomic orbitals, and bond orders are Wiberg–Mayer indices in similar orbitals.", "spin_orbit_coupling": "Its shift is that of self-consistent two-component PBE0, in a triple-zeta basis with spin–orbit core potentials on heavy atoms. A light degenerate radical has its first-order lowering instead, and a free F, Cl or Br atom has its hydride's shift plus that lowering (an atom's from the DFT code's built-in PBE atom)."}, "check_against_measurements": "This reaction counts as unchecked, as the check had too few cases like it. On 36 measured main-group bond enthalpies (nearly all to H, halogens or alkyls, and none of them to Ga or In), ωB97M-V is off by a mean of 10 kJ/mol (3.1%), and passes the marks that were set beforehand.", "check_of_the_search": "Of 139 random reactions that were searched again, with 2.5 times the effort and other random starts, 0 of 263 species and 2 of 32 saddles came out over 4 kJ/mol lower. The largest fall in a barrier was 41 kJ/mol (13%). The reaction enthalpies moved by a mean of 0.1 kJ/mol (0.04%). That leaves out 1 whose repeat hadn't ended.", "doubts": ["BiF has a degenerate ground state, whose spin–orbit lowering (about 32 kJ/mol to first order) is treated only roughly, and may be missed in part or wholly. Every method shares that error."], "products_less_reactants": {"enthalpy_at_298_K_kJ_per_mol": {"ωB97M-V": 363.9, "PBE0-D3(BJ)": 355.9, "r²SCAN-D4": 368.9, "ωB97M(2)": 363.3, "CCSD(T)": 355.5}, "agreement": "The 5 values agree on its sign. They span 13 kJ/mol, or 4% of ωB97M-V's.", "its_parts_kJ_per_mol": {"ωB97M-V electronic energy": 418.7, "spin–orbit shift": -53.4, "PBE0-D3(BJ) zero-point energy": -4.5, "heating to 298 K": 3.2}, "PBE0-D3(BJ)_entropy_at_298_K_J_per_mol_K": 106, "ωB97M-V_Gibbs_energy_at_1_bar_kJ_per_mol": {"298 K": 332, "500 K": 311, "700 K": 289}, "D3(BJ)_dispersion's_part_of_PBE0's_value_kJ_per_mol": 1.6}, "the_broken_bond_in_PBE0-D3(BJ)": {"ligand": "F", "distances_Å": {"Bi–F": 2.004}, "bond_order": 0.67, "relaxed_force_constant_N_per_m": 333, "ligand's_intrinsic_charge_e": -0.59, "ligand's_Bader_charge_e": -0.69, "electronic_energy_to_part_the_unrelaxed_fragments_kJ_per_mol": 410, "their_relaxation_afterwards_kJ_per_mol": {"the rest": 0, "the ligand": 0}}, "ceilings_on_the_rate": {"method": "A rough ceiling, as no path was searched: the equilibrium constant, times the rate at which the two products would rejoin if every collision of hard spheres 5 Å across did so, and at most kT/h. A barrier to rejoining, a change of spin or the need to line up makes the real rate lower, perhaps by powers of ten. It's the forward rate alone, in the high-pressure limit, so a small molecule at a reactor's pressure can be far slower, and a surface far faster. The rates aren't checked against measurements, and an error of 10 kJ/mol changes one 8-fold at 300 °C. The methods share their entropies, whose error can be tenfold too, and isn't in the spread.", "200 °C": {"log10_of_the_rate_per_s": {"ωB97M-V": -24.7, "PBE0-D3(BJ)": -23.8, "r²SCAN-D4": -25.2, "ωB97M(2)": -24.6, "CCSD(T)": -23.7}, "spread_across_methods_in_powers_of_ten": 1.5, "in_ωB97M-V": {"set_by": "the products' parting", "ΔH_kJ_per_mol": 365, "log10_of_the_prefactor_of_exp(−ΔH/RT)_per_s": 15.6}}, "300 °C": {"log10_of_the_rate_per_s": {"ωB97M-V": -17.7, "PBE0-D3(BJ)": -16.9, "r²SCAN-D4": -18.1, "ωB97M(2)": -17.6, "CCSD(T)": -16.9}, "spread_across_methods_in_powers_of_ten": 1.2, "in_ωB97M-V": {"set_by": "the products' parting", "ΔH_kJ_per_mol": 365, "log10_of_the_prefactor_of_exp(−ΔH/RT)_per_s": 15.6}}, "400 °C": {"log10_of_the_rate_per_s": {"ωB97M-V": -12.8, "PBE0-D3(BJ)": -12.1, "r²SCAN-D4": -13.1, "ωB97M(2)": -12.7, "CCSD(T)": -12.1}, "spread_across_methods_in_powers_of_ten": 1.0, "in_ωB97M-V": {"set_by": "the products' parting", "ΔH_kJ_per_mol": 365, "log10_of_the_prefactor_of_exp(−ΔH/RT)_per_s": 15.6}}}, "species": [{"species": "BiF2", "name": "bismuth difluoride", "formula": "BiF2", "spin": "doublet", "⟨S²⟩_in_ωB97M-V": 0.753, "starts_relaxed": {"by the learned potential": 8, "by DFT, until clearly higher": 3}, "in_PBE0-D3(BJ)": {"bonds_to_the_centre": [{"ligand": "F", "count": 2, "distances_Å": {"Bi–F": 2.004}, "bond_order": 0.67, "relaxed_force_constant_N_per_m": 333, "ligand's_intrinsic_charge_e": -0.59}], "angles_degrees": {"F–Bi–F": [95]}, "centre's_charge_e": {"intrinsic": 1.19, "Bader": 1.38}, "centre's_intrinsic_spin_population": 0.93, "dipole_moment_D": 4.22, "highest_filled_level_eV": -6.22, "orbital_gap_eV": 3.12, "zero_point_energy_kJ_per_mol": 7.9, "entropy_at_298_K_J_per_mol_K": 296, "strongest_harmonic_infrared_bands_[cm⁻¹,km/mol]": [[170, 6], [562, 109], [582, 76]], "atoms_Å": "Bi 0.000 0.000 0.000; F -1.977 -0.068 -0.317; F 0.391 -1.763 -0.869"}}, {"species": "BiF", "name": "bismuth monofluoride", "formula": "BiF", "spin": "triplet", "⟨S²⟩_in_ωB97M-V": 2.004, "spins_tried": ["singlet", "triplet"], "starts_relaxed": {"by the learned potential": 18, "by DFT, until clearly higher": 2}, "in_PBE0-D3(BJ)": {"bonds_to_the_centre": [{"ligand": "F", "count": 1, "distances_Å": {"Bi–F": 2.021}, "bond_order": 0.7, "relaxed_force_constant_N_per_m": 317, "ligand's_intrinsic_charge_e": -0.59}], "centre's_charge_e": {"intrinsic": 0.59, "Bader": 0.69}, "centre's_intrinsic_spin_population": 1.93, "dipole_moment_D": 3.1, "highest_filled_level_eV": -6.22, "orbital_gap_eV": 3.43, "zero_point_energy_kJ_per_mol": 3.3, "entropy_at_298_K_J_per_mol_K": 243, "strongest_harmonic_infrared_bands_[cm⁻¹,km/mol]": [[556, 90]], "atoms_Å": "Bi 0.000 0.000 0.000; F 1.492 -0.187 -1.350"}}, {"species": "F", "name": "fluorine atom", "formula": "F", "smiles": "[F]", "spin": "doublet", "⟨S²⟩_in_ωB97M-V": 0.752}], "run_times": ["search over shapes, conformers and spins, with the learned potential OrbMol-v2, 2 runs (2 to 3 atoms): 11 to 15 s each on 4 vCPUs (AMD EPYC).", "PBE0-D3(BJ) relaxations and vibrations, in the DFT code, 3 runs (1 to 3 atoms): 4 to 121 s each on 4 vCPUs (AMD EPYC).", "single points in four functionals, with PBE0's charges and bond orders, in the DFT code, 3 runs (1 to 3 atoms): 3 to 61 s each on 4 vCPUs (AMD EPYC).", "PBE0 single points without and with spin–orbit coupling, in the DFT code, 3 runs (2 to 3 atoms): 3 to 17 s each on 4 vCPUs (AMD EPYC).", "CCSD(T) in a triple-zeta basis, and MP2 in a quadruple-zeta one, in the DFT code (3 atoms): 24 s on 8 vCPUs (AMD EPYC).", "CCSD(T) in a triple-zeta basis, and MP2 in a quadruple-zeta one, in the DFT code, 2 runs (1 to 2 atoms): 4 to 12 s each on 4 vCPUs (AMD EPYC).", "PBE0-D3(BJ) single points of the two unrelaxed fragments, in the DFT code (2 atoms): 6 s on 4 vCPUs (AMD EPYC)."]}